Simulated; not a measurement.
{"material": "amorphous Si₆₉Y₂₆Al₅ oxynitride with 40% N", "family": "silicate glasses and oxynitrides", "design": {"base": "Si", "second": "Y", "second_percent": 26, "third": "Al", "third_percent": 5, "fourth": null, "fourth_percent": 0, "nitrogen": 40}, "nominal_atomic_percent": {"Al": 1.97, "N": 24.24, "O": 36.35, "Si": 27.19, "Y": 10.25}, "method": "One cell of this glass, which learned potentials quenched from the melt and DFT then relaxed. One cell's values scatter about the glass's. Springs kept the hot anions from pairing. So fast a quench leaves more disorder than a real glass has, and the composition may really crystallise or unmix. VASP then calculated the cells in r²SCAN+rVV10 at one k-point, without spin. A cell counts as relaxed if no force is over 0.15 eV/Å. A learned potential proposes how the ions follow a strain or a field, and directions in which it slides are pinned. That can leave one cell's modulus a fifth too high. The moduli are Voigt's averages, an upper bound. Neighbours are counted within 1.32 times the cation's usual distance to its three nearest anions, and their means are over the cations. The mean bond length averages each kind of bond's median. The formation energy is from the elements' crystals and molecules, whose runs had their own cutoff and k-meshes, with no correction. The electrons' responses are plain r²SCAN's. The spectrum is of independent electrons on a finer mesh, with the empty bands raised by HSE06's shift. Tauc's line is fitted where α is 30,000 to 200,000 per cm, and no gap is given where it ends well below the cells' lowest transitions. The index is at 633 nm, from ε∞ in a finite field, with that spectrum's dispersion.", "check_against_measurements": {"summary": "Against measurements on dense films and bulk glasses of oxides and oxynitrides, this method's mean error, and its root-mean-square error in a change, were: density 1% low and 5% (45 cases); Young's modulus 18% low and 21% (29 cases); index 1% high and 3% (34 cases); dielectric constant κ 3% low and 37% (76 cases); Tauc gap 13% low and 23% (31 cases, and 1 with no value). Over amorphous materials of all sorts, they were 1% high and 2% for 50 bond lengths, and 1% high and 13% for 53 coordination numbers. No formation energy or thermal conductivity was compared.", "properties": {"density": {"bar": "met", "least_change_taken_as_resolved": "12%"}, "Young's modulus": {"bar": "missed, with an error in a change of 21% (23% among films), against a bar of 11% and 64% for predicting no change", "least_change_taken_as_resolved": "26%"}, "refractive index": {"bar": "missed, with an error in a change of 4.1% among films, against a bar of 3.5% and 19% for predicting no change", "least_change_taken_as_resolved": "7%"}, "dielectric constant κ": {"bar": "missed, with an error in a change of 37% (45% among films), against a bar of 15% and 90% for predicting no change", "least_change_taken_as_resolved": "57%"}, "Tauc gap": {"bar": "missed, with an error in a change of 23%, against a bar of 9% and 39% for predicting no change", "least_change_taken_as_resolved": "26%"}, "mean bond length": {"bar": "missed, with an error in a change of 2.7% among films, against a bar of 2% and 22% for predicting no change", "least_change_taken_as_resolved": "4%"}, "mean coordination number": {"bar": "missed, with an error in a change of 13% (15% among films), against a bar of 10% and 69% for predicting no change", "least_change_taken_as_resolved": "17%"}}}, "atoms_in_the_cell": {"Al": 2, "N": 24, "O": 36, "Si": 27, "Y": 10}, "density_g_per_cm3": 3.494, "youngs_modulus_gpa": 116.223, "mean_coordination": 4.667, "mean_bond_length_angstrom": 1.95, "formation_energy_ev_per_atom": -2.398, "bulk_modulus_gpa": 90.502, "shear_modulus_gpa": 45.189, "failures": [], "structure_from_the_learned_potential": {"cubic_cell_side_angstrom": 10.761, "positions_angstrom": {"Al": [[9.43, 8.931, 4.503], [5.765, 0.952, 5.879]], "N": [[3.317, 5.452, 1.294], [2.526, 2.906, 6.076], [7.387, 6.753, 1.664], [1.273, 7.306, 0.932], [4.442, 4.55, 5.992], [4.295, 2.83, 0.746], [8.448, 1.249, 8.221], [0.36, 2.073, 6.93], [4.812, 1.87, 4.753], [1.628, 1.678, 1.414], [1.654, 4.812, 7.422], [8.41, 2.54, 5.126], [6.349, 2.398, 9.927], [5.626, 1.12, 7.667], [2.57, 0.643, 7.948], [4.245, 0.532, 10.072], [2.944, 10.151, 2.143], [6.812, 3.879, 8.054], [9.371, 8.249, 0.084], [5.822, 0.584, 1.517], [8.513, 5.744, 7.109], [8.495, 10.697, 0.75], [3.901, 3.497, 8.626], [3.402, 3.671, 3.434]], "O": [[0.233, 8.096, 4.415], [8.377, 7.931, 5.428], [7.669, 8.338, 8.012], [0.059, 6.473, 9.266], [7.914, 0.468, 3.283], [5.339, 5.015, 10.233], [3.784, 7.024, 7.431], [9.659, 10.597, 5.03], [10.731, 1.963, 9.503], [10.648, 10.53, 8.301], [6.197, 6.853, 6.659], [6.684, 8.533, 10.463], [9.112, 4.102, 9.483], [1.593, 10.445, 10.315], [6.366, 5.867, 4.207], [1.943, 0.407, 5.182], [1.088, 4.333, 2.366], [2.266, 6.214, 3.743], [7.184, 0.101, 5.647], [7.637, 6.178, 9.738], [9.099, 8.671, 2.775], [5.8, 4.838, 2.02], [10.757, 4.205, 5.242], [1.857, 8.816, 8.04], [3.99, 7.789, 10.699], [5.005, 7.537, 2.895], [10.112, 3.145, 0.963], [10.525, 2.347, 3.402], [9.099, 4.682, 3.464], [0.252, 10.004, 1.776], [2.62, 6.113, 9.566], [3.279, 8.692, 5.617], [1.024, 4.15, 9.942], [4.427, 9.44, 7.974], [9.869, 5.841, 0.954], [7.646, 2.505, 1.705]], "Si": [[9.619, 3.374, 4.313], [1.622, 10.706, 1.231], [1.305, 5.476, 8.951], [8.372, 0.815, 4.8], [5.315, 1.525, 0.19], [2.594, 4.949, 2.774], [0.55, 2.786, 2.066], [7.787, 7.398, 0.215], [3.307, 4.124, 7.215], [6.979, 2.013, 8.382], [3.909, 3.265, 4.953], [0.918, 3.629, 6.411], [10.617, 6.996, 0.083], [1.892, 1.319, 6.466], [4.646, 4.476, 0.927], [7.809, 7.29, 6.762], [8.106, 5.051, 8.56], [7.522, 0.914, 1.789], [5.465, 3.73, 9.199], [1.469, 10.234, 8.717], [3.243, 8.508, 7.225], [10.368, 3.384, 10.164], [9.457, 9.499, 1.44], [10.095, 1.35, 8.085], [6.145, 6.381, 2.681], [4.322, 0.308, 8.426], [2.755, 6.77, 0.317]], "Y": [[0.009, 6.382, 3.05], [1.881, 9.372, 4.047], [4.461, 6.709, 5.166], [8.385, 9.891, 9.347], [5.536, 7.389, 8.834], [4.87, 9.213, 1.312], [2.558, 2.206, 10.038], [8.137, 4.488, 1.443], [3.867, 1.548, 2.666], [7.031, 4.488, 5.749]]}}, "structure_relaxed_by_dft": {"cubic_cell_side_angstrom": 10.749, "positions_angstrom": {"Al": [[9.422, 8.923, 4.51], [5.767, 0.936, 5.867]], "N": [[3.306, 5.448, 1.3], [2.525, 2.901, 6.072], [7.365, 6.772, 1.658], [1.275, 7.312, 0.932], [4.444, 4.55, 5.995], [4.291, 2.823, 0.749], [8.439, 1.252, 8.199], [0.358, 2.069, 6.904], [4.827, 1.885, 4.753], [1.625, 1.688, 1.407], [1.648, 4.82, 7.407], [8.401, 2.528, 5.141], [6.348, 2.395, 9.923], [5.63, 1.11, 7.656], [2.568, 0.648, 7.945], [4.266, 0.514, 10.065], [2.952, 10.149, 2.131], [6.8, 3.871, 8.05], [9.364, 8.251, 0.084], [5.829, 0.585, 1.535], [8.504, 5.732, 7.095], [8.477, 10.687, 0.742], [3.89, 3.494, 8.624], [3.402, 3.679, 3.434]], "O": [[0.229, 8.074, 4.433], [8.357, 7.918, 5.411], [7.67, 8.314, 8.01], [0.052, 6.472, 9.256], [7.975, 0.481, 3.272], [5.336, 5.015, 10.231], [3.771, 7.0, 7.427], [9.666, 10.58, 5.06], [10.734, 1.952, 9.485], [10.641, 10.516, 8.28], [6.187, 6.834, 6.657], [6.675, 8.529, 10.433], [9.109, 4.086, 9.444], [1.598, 10.449, 10.305], [6.351, 5.88, 4.204], [1.966, 0.39, 5.168], [1.075, 4.334, 2.369], [2.252, 6.221, 3.747], [7.166, 0.063, 5.603], [7.636, 6.16, 9.736], [9.108, 8.661, 2.777], [5.792, 4.842, 2.025], [10.741, 4.208, 5.226], [1.854, 8.801, 8.05], [4.001, 7.775, 10.687], [4.973, 7.539, 2.892], [10.092, 3.14, 0.954], [10.505, 2.343, 3.399], [9.066, 4.67, 3.454], [0.251, 10.007, 1.784], [2.622, 6.106, 9.56], [3.27, 8.675, 5.615], [1.027, 4.146, 9.924], [4.42, 9.425, 7.958], [9.85, 5.836, 0.947], [7.63, 2.517, 1.709]], "Si": [[9.595, 3.367, 4.312], [1.622, 10.703, 1.234], [1.304, 5.482, 8.937], [8.378, 0.809, 4.807], [5.317, 1.522, 0.206], [2.582, 4.953, 2.779], [0.542, 2.787, 2.061], [7.785, 7.399, 0.207], [3.306, 4.132, 7.214], [6.972, 2.018, 8.375], [3.908, 3.274, 4.953], [0.919, 3.631, 6.395], [10.609, 6.999, 0.089], [1.894, 1.31, 6.448], [4.631, 4.471, 0.938], [7.8, 7.274, 6.751], [8.095, 5.043, 8.544], [7.527, 0.921, 1.792], [5.454, 3.725, 9.199], [1.468, 10.23, 8.707], [3.231, 8.487, 7.223], [10.358, 3.377, 10.144], [9.446, 9.496, 1.435], [10.085, 1.346, 8.064], [6.129, 6.393, 2.676], [4.327, 0.303, 8.418], [2.753, 6.766, 0.322]], "Y": [[10.724, 6.371, 3.076], [1.882, 9.329, 4.022], [4.449, 6.707, 5.16], [8.352, 9.888, 9.322], [5.518, 7.35, 8.839], [4.886, 9.203, 1.302], [2.554, 2.2, 10.026], [8.112, 4.496, 1.421], [3.87, 1.537, 2.686], [6.996, 4.477, 5.734]]}}, "run_times": ["melt and quench on the learned potential PET-MAD-S 1.6 (with VASP's single points, to correct its pressure), 6 runs (99 to 104 atoms): 3,087 to 15,024 s each on 4 vCPUs (AMD EPYC, Intel Xeon).", "r²SCAN+rVV10 relaxation in VASP, 6 runs (99 to 104 atoms): 225 to 2,079 s each on 16 vCPUs (AMD EPYC, Intel Xeon).", "r²SCAN response to a field in VASP, 4 runs (99 atoms): 651 to 1,772 s each on 16 vCPUs (AMD EPYC).", "r²SCAN+rVV10 force constants in VASP, 4 runs (99 atoms): 480 to 721 s each on 16 vCPUs (AMD EPYC).", "r²SCAN+rVV10 elastic constants in VASP, 6 runs (99 to 104 atoms): 712 to 1,009 s each on 16 vCPUs (AMD EPYC).", "HSE06 levels in VASP, 4 runs (99 atoms): 113 to 203 s each on 16 vCPUs (AMD EPYC, Intel Xeon).", "r²SCAN optical spectrum in VASP, 4 runs (99 atoms): 406 to 826 s each on 16 vCPUs (AMD EPYC, Intel Xeon)."]}